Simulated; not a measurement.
{"material": "amorphous Si₁₅As₆Se₇₉", "family": "selector and phase-change alloys", "design": {"base": "Se", "second": "Si", "second_percent": 15, "third": "As", "third_percent": 6, "fourth": null, "fourth_percent": 0}, "nominal_atomic_percent": {"As": 6.0, "Se": 79.0, "Si": 15.0}, "method": "One cell of this glass, which learned potentials quenched from the melt and DFT then relaxed. One cell's values scatter about the glass's. The melts were cooled under a load, which was chosen to bring six trial glasses near their measured densities. So fast a quench leaves more disorder than a real glass has, and the composition may really crystallise or unmix. VASP then calculated the cells in r²SCAN+rVV10 at one k-point, without spin. A learned potential proposes how the ions follow a strain or a field, and directions in which it slides are pinned. That can leave one cell's modulus a fifth too high. The moduli are Voigt's averages, an upper bound. Neighbours are counted within 0.4 Å of the sum of their covalent radii but not across four-membered rings, and their means are over the atoms. The mean bond length averages each kind of bond's median. The formation energy is from the elements' crystals and molecules, with no correction. The electrons' responses are plain r²SCAN's. The spectrum is of independent electrons on a finer mesh, with the empty bands raised by HSE06's shift. Tauc's line is fitted where α is 100,000 to 400,000 per cm. The index is at 1550 nm, from that spectrum alone. The index leaves out the defects' absorption, below the Tauc gap or under 0.25 eV in r²SCAN. A nearly gapless cell's index can be a fifth from the others'.", "check_against_measurements": {"summary": "Against measurements on chalcogenide films and glasses, this method's mean error, and its root-mean-square error in a change, were: density 3% low and 4% (32 cases, and 1 with no value); Young's modulus 14% low and 20% (32 cases); index 7% high and 11% (18 cases); dielectric constant κ 4% high and 24% (8 cases, and 2 with no value); Tauc gap 22% low and 29% (27 cases). Over amorphous materials of all sorts, they were 1% high and 2% for 50 bond lengths, and 1% high and 13% for 53 coordination numbers. Between like materials the Tauc gap did no better than predicting no change. There were too few cases to judge dielectric constant κ. No formation energy or thermal conductivity was compared.", "properties": {"density": {"bar": "met", "least_change_taken_as_resolved": "10%"}, "Young's modulus": {"bar": "missed, with an error in a change of 20%, against a bar of 13% and 44% for predicting no change", "least_change_taken_as_resolved": "22%"}, "refractive index": {"bar": "missed, with an error in a change of 11%, against a bar of 3.5% and 22% for predicting no change", "least_change_taken_as_resolved": "13%"}, "mean bond length": {"bar": "missed, with an error in a change of 2.7% among films, against a bar of 2% and 22% for predicting no change", "least_change_taken_as_resolved": "4%"}, "mean coordination number": {"bar": "missed, with an error in a change of 13% (15% among films), against a bar of 10% and 69% for predicting no change", "least_change_taken_as_resolved": "17%"}}, "failed": {"Tauc gap, between like materials": "an error in a change of 29%, against a bar of 9% and 24% for predicting no change"}}, "atoms_in_the_cell": {"As": 6, "Se": 79, "Si": 15}, "density_g_per_cm3": 3.876, "youngs_modulus_gpa": 13.621, "mean_coordination": 2.36, "mean_bond_length_angstrom": 2.336, "formation_energy_ev_per_atom": -0.162, "static_dielectric_constant": 6.873, "refractive_index": 2.381, "tauc_gap_ev": 1.826, "bulk_modulus_gpa": 10.656, "shear_modulus_gpa": 5.292, "electronic_dielectric_constant": 5.694, "hse06_gap_between_levels_at_gamma_ev": 2.039, "failures": [], "structure_from_the_learned_potential": {"cubic_cell_side_angstrom": 14.489, "positions_angstrom": {"As": [[6.175, 3.789, 6.385], [5.109, 9.135, 10.929], [8.415, 4.507, 1.341], [7.955, 8.502, 0.74], [5.086, 2.075, 3.44], [9.475, 5.595, 10.195]], "Se": [[6.49, 6.161, 6.656], [0.66, 1.289, 1.92], [3.366, 5.128, 11.832], [12.993, 13.774, 4.312], [4.902, 9.53, 8.522], [11.761, 12.136, 8.194], [13.194, 1.789, 11.573], [8.22, 3.329, 7.594], [10.243, 1.971, 4.524], [7.259, 11.693, 2.293], [1.705, 3.474, 11.383], [14.451, 6.131, 13.154], [6.899, 0.316, 0.525], [10.292, 6.012, 0.812], [7.23, 1.826, 9.107], [1.724, 11.48, 8.668], [4.602, 6.722, 5.372], [13.363, 12.698, 0.146], [2.749, 5.181, 1.142], [11.494, 5.179, 6.838], [5.288, 10.995, 3.471], [3.707, 2.398, 14.337], [12.252, 3.707, 10.632], [4.339, 11.364, 11.48], [10.614, 5.959, 3.152], [4.861, 13.272, 8.221], [2.509, 9.384, 4.642], [2.975, 8.635, 2.489], [1.554, 14.271, 6.014], [6.887, 4.101, 13.992], [8.138, 12.822, 10.037], [6.579, 10.496, 0.422], [10.527, 14.06, 12.631], [9.896, 6.893, 12.264], [11.758, 9.954, 5.325], [13.807, 9.017, 1.05], [14.262, 7.715, 6.43], [4.542, 0.925, 11.051], [5.917, 11.392, 5.627], [1.761, 7.665, 7.715], [8.269, 13.393, 12.327], [9.459, 12.991, 5.264], [1.471, 0.031, 12.956], [6.387, 7.208, 13.89], [1.515, 6.742, 2.374], [5.129, 13.502, 14.201], [2.653, 8.331, 13.58], [12.222, 1.417, 7.54], [12.818, 7.14, 9.848], [0.17, 4.395, 8.177], [3.091, 3.043, 4.46], [7.251, 7.454, 2.806], [9.328, 7.853, 3.813], [1.406, 13.613, 9.661], [7.494, 9.437, 11.168], [10.052, 13.699, 1.728], [11.046, 8.452, 8.877], [10.655, 10.546, 13.99], [12.595, 2.085, 13.84], [3.558, 13.572, 1.48], [3.138, 2.153, 7.985], [7.071, 5.677, 10.535], [13.983, 9.842, 12.154], [11.063, 10.558, 9.851], [6.834, 3.588, 4.081], [0.858, 11.047, 4.312], [2.129, 12.983, 4.076], [7.477, 9.567, 5.743], [11.313, 10.647, 3.092], [11.265, 2.76, 2.518], [9.563, 2.428, 0.954], [8.658, 10.262, 7.645], [9.905, 3.352, 10.935], [8.973, 0.146, 8.91], [7.361, 1.901, 13.285], [13.813, 2.91, 4.814], [2.86, 5.861, 6.68], [5.252, 0.403, 5.209], [14.373, 3.052, 0.519]], "Si": [[2.301, 0.708, 0.488], [0.357, 8.331, 13.63], [7.688, 7.321, 11.999], [3.253, 1.273, 5.876], [2.213, 6.088, 13.562], [10.375, 11.34, 6.538], [3.924, 11.433, 9.237], [2.848, 1.73, 12.343], [12.28, 1.253, 5.243], [13.294, 6.204, 7.828], [13.025, 3.458, 6.884], [3.4, 0.228, 9.189], [11.029, 12.829, 3.599], [12.947, 10.519, 14.07], [11.105, 12.746, 14.405]]}}, "structure_relaxed_by_dft": {"cubic_cell_side_angstrom": 14.495, "positions_angstrom": {"As": [[6.208, 3.804, 6.422], [5.162, 9.139, 10.946], [8.409, 4.532, 1.241], [7.872, 8.562, 0.84], [5.133, 2.135, 3.393], [9.548, 5.621, 10.209]], "Se": [[6.489, 6.189, 6.684], [0.61, 1.253, 1.902], [3.34, 5.087, 11.83], [12.961, 13.761, 4.339], [4.986, 9.548, 8.535], [11.873, 12.019, 8.159], [13.192, 1.742, 11.541], [8.23, 3.422, 7.715], [10.194, 1.96, 4.486], [7.199, 11.761, 2.263], [1.623, 3.488, 11.417], [14.472, 6.134, 13.216], [6.896, 0.29, 0.495], [10.344, 6.023, 0.841], [7.249, 1.86, 9.167], [1.782, 11.485, 8.561], [4.656, 6.752, 5.325], [13.359, 12.719, 0.205], [2.781, 5.205, 1.19], [11.546, 5.283, 6.778], [5.252, 11.142, 3.543], [3.679, 2.362, 14.324], [12.311, 3.661, 10.576], [4.272, 11.332, 11.469], [10.462, 5.847, 3.185], [4.931, 13.318, 8.249], [2.611, 9.409, 4.727], [3.119, 8.646, 2.578], [1.563, 14.256, 5.969], [6.846, 4.047, 13.92], [8.255, 12.772, 10.011], [6.469, 10.52, 0.445], [10.461, 14.111, 12.705], [9.967, 6.925, 12.29], [11.759, 9.917, 5.312], [13.842, 9.033, 1.082], [14.325, 7.885, 6.545], [4.493, 0.959, 11.028], [5.946, 11.347, 5.711], [1.839, 7.673, 7.757], [8.279, 13.27, 12.333], [9.434, 12.937, 5.292], [1.425, 0.006, 12.931], [6.452, 7.148, 13.947], [1.584, 6.797, 2.413], [5.121, 13.488, 14.155], [2.676, 8.339, 13.597], [12.18, 1.506, 7.524], [12.822, 7.1, 9.891], [0.207, 4.434, 8.07], [3.094, 3.034, 4.395], [7.146, 7.545, 2.91], [9.274, 7.788, 3.881], [1.428, 13.592, 9.588], [7.529, 9.507, 11.318], [10.027, 13.696, 1.762], [11.053, 8.397, 8.927], [10.668, 10.568, 13.979], [12.586, 2.088, 13.823], [3.543, 13.519, 1.411], [3.142, 2.159, 7.92], [7.143, 5.788, 10.514], [14.006, 9.867, 12.189], [11.095, 10.535, 9.842], [6.86, 3.645, 4.111], [0.875, 10.991, 4.368], [1.95, 13.006, 3.964], [7.491, 9.498, 5.78], [11.258, 10.61, 3.105], [11.229, 2.728, 2.468], [9.507, 2.398, 0.913], [8.671, 10.188, 7.685], [9.946, 3.351, 10.919], [9.004, 0.18, 8.967], [7.31, 1.848, 13.225], [13.771, 2.887, 4.746], [2.857, 5.894, 6.566], [5.237, 0.395, 5.104], [14.334, 3.042, 0.547]], "Si": [[2.264, 0.671, 0.458], [0.382, 8.348, 13.658], [7.758, 7.353, 12.065], [3.257, 1.26, 5.817], [2.236, 6.085, 13.593], [10.372, 11.285, 6.554], [3.965, 11.453, 9.21], [2.791, 1.732, 12.329], [12.226, 1.247, 5.231], [13.342, 6.265, 7.824], [13.024, 3.517, 6.814], [3.401, 0.245, 9.14], [11.006, 12.799, 3.626], [12.968, 10.54, 14.11], [11.097, 12.766, 14.451]]}}, "run_times": ["melt and quench on a learned NEP in LAMMPS, and an anneal on PET-MAD-S 1.6, 6 runs (100 atoms): 719 to 793 s each on 4 vCPUs (Intel Xeon).", "r²SCAN+rVV10 relaxation in VASP, 6 runs (100 atoms): 263 to 2,231 s each on 16 vCPUs (AMD EPYC, Intel Xeon).", "r²SCAN response to a field in VASP, 4 runs (100 atoms): 1,042 to 1,936 s each on 16 vCPUs (AMD EPYC, Intel Xeon).", "r²SCAN+rVV10 force constants in VASP, 4 runs (100 atoms): 418 to 808 s each on 16 vCPUs (AMD EPYC, Intel Xeon).", "r²SCAN+rVV10 elastic constants in VASP, with no result: 861 s on 16 vCPUs (AMD EPYC).", "HSE06 levels in VASP, 4 runs (100 atoms): 136 to 223 s each on 16 vCPUs (AMD EPYC, Intel Xeon).", "r²SCAN optical spectrum in VASP, 4 runs (100 atoms): 430 to 713 s each on 16 vCPUs (AMD EPYC, Intel Xeon).", "r²SCAN+rVV10 elastic constants in VASP, 5 runs (100 atoms): 659 to 1,114 s each on 16 vCPUs (AMD EPYC, Intel Xeon)."]}